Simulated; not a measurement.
{"formula": "CaZnGe", "space_group": "P-6m2", "property": "electron–phonon coupling and superconductivity", "method": {"name": "Harmonic phonons and their coupling to the electrons by linear response in r²SCAN, without spin–orbit coupling, and then the isotropic Eliashberg equations, with an assumed μ* of 0.13, the conventional value (arXiv:cond-mat/9604124), which we take at the phonons' root mean square energy", "program": "dft", "known_error": "In our tests on 39 superconductors it gave 0.3 to 5.5 times the measured transition temperature, and typically 1.3 times, on 20 its λ was typically 1.5 times the value inferred from experiment, and a few metals that hardly superconduct, or don't, got transitions of up to 12 K."}, "notes": ["The mesh of phonons stands for a supercell 13 Å wide. The electrons' smearing of 0.4 eV, with which the phonons were calculated, can hide a weak charge-density wave. For the sums over the Fermi surface, the phonons and their coupling were interpolated onto a much denser mesh.", "Our own script gets the gap at 0 K, which is Δ and not 2Δ, from the isotropic transition by Mitrović's fit, the coherence length from that gap, and the penetration depth from λ and the plasma energy, as means over directions for a crystal without defects."], "caution": "Some of these results are doubtful; see the notes after them.", "values": {"electron_phonon_coupling_lambda": 0.5, "lambda_by_the_element_that_moves": {"Ca": 0.11, "Zn": 0.17, "Ge": 0.23}, "three_lowest_branches_share_of_lambda_percent": 39, "most_strongly_coupled_share_of_the_zone_that_gives_half_of_lambda_percent": 29, "superconducting_temperature_K": 0.96, "superconducting_temperature_at_other_mu_star_K": {"0.10": 1.6, "0.16": 0.5}, "superconducting_temperature_anisotropic_K": 1.1, "superconducting_temperature_by_mcmillans_formula_K": 1.1, "superconducting_temperature_by_allen_and_dynes_formula_K": 1.1, "superconducting_gap_meV": 0.15, "gap_spread_percent": 31, "london_penetration_depth_nm": 110, "coherence_length_nm": 340, "sommerfeld_coefficient_with_phonon_enhancement_mJ_per_K2_per_mol_of_formula_units": 3.4, "states_of_both_spins_at_fermi_level_per_eV_per_atom": 0.32, "plasma_energy_eV": 2.2, "root_mean_square_fermi_speed_1e6_m_per_s": 0.36, "coupling_weighted_logarithmic_mean_phonon_energy_meV": 12, "coupling_weighted_root_mean_square_phonon_energy_meV": 15, "lambda_times_mean_square_phonon_energy_meV2": 110, "phonon_energy_below_which_half_of_lambda_lies_meV": 11, "highest_phonon_energy_meV": 31}, "structure": {"cell": {"a": 4.229, "c": 12.68}, "sites": [["Ca", "1a", 0, 0, 0], ["Ca", "2g", 0, 0, 0.3347], ["Zn", "1d", "1/3", "2/3", 0.5], ["Zn", "2i", "2/3", "1/3", 0.1663], ["Ge", "1f", "2/3", "1/3", 0.5], ["Ge", "2h", "1/3", "2/3", 0.1718]], "relaxed_in": "r²SCAN", "starting_structure": "a calculated one from the Open Quantum Materials Database"}, "ground_state": {"method": "r²SCAN", "program": "dft", "energy_above_hull_meV_per_atom": 19, "magnetic_order": "none"}, "notes_on_the_results": {"notes": ["The density of states is averaged over much less than 0.1 eV, and a mean over that range differs from it.", "The anisotropic transition temperature is from equations that let the gap vary over the Fermi surface, and follow the density of states away from the Fermi level. At a quarter of that temperature, the middle 90% of the states at the Fermi level have gaps of 0.15 to 0.20 meV, a spread of 31% of their mean.", "With an eighth of the points on the mesh for the Fermi surface, λ comes out within 1%, and the transition within 0.1 K. The full mesh's density of states is within 3% of the converged one. The phonons' own mesh wasn't refined. The phonons were calculated directly at none of the wavevectors that would double the primitive cell, so an instability there could be missed.", "The Fermi level lies on a narrow peak, where the density of states is 41% above its mean over about 0.2 eV either way. The smeared phonons don't feel that peak, and scattering would wash it out, so λ may be too high.", "The remaining notes are on the crystal's structure and ground state.", "The crystal lies 19 meV per atom above another structure of this formula, one from the Materials Project in space group P6_3/mmc."]}, "run_times": {"this_property": ["r²SCAN single point, 2 runs (9 atoms): 12 s (72 k-points) and 35 s (576 k-points) on 4 vCPUs (Intel Xeon).", "r²SCAN relaxation (9 atoms, 243 k-points, 2 steps): 20 s on 4 vCPUs (Intel Xeon).", "r²SCAN DFPT electron–phonon coupling with its ground state, Boltzmann resistivity and Eliashberg equations (9 atoms, 243 k-points, 9-point q-mesh, 4,608-point fine k- and q-mesh): 22 min on 60 vCPUs (Intel Xeon).", "Together these used 22 vCPU-hours."]}}